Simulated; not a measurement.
{"formula": "CsBe2H5", "space_group": "P4_132", "property": "refractive index and optical absorption", "method": {"name": "r²SCAN by independent particles, moved to HSE06's gap, without excitons, local fields, phonons or spin–orbit coupling", "program": "dft", "known_error": "In our tests on 54 crystals with direct gaps over 1.2 eV, it missed the refractive index measured below the gap by 3% on average, while Abbe numbers were about a quarter too high, and absorption near the edge was often only half the measured."}, "notes": ["The onsets share the error of HSE06's gap. In our tests on 19 crystals other than halides to which it gave over 6 eV, HSE06 missed the measured gap, mostly an edge of absorption, by 0.65 eV on average, and was usually too narrow.", "Coordinates of k are in the reciprocal axes of the conventional cell.", "The remaining notes are on the crystal's structure and ground state.", "The gap in r²SCAN is typically 20 to 30% too narrow, by our tests."], "values": {"refractive_index_at_long_wavelengths": 1.71, "electronic_permittivity": 2.91, "refractive_index_at_589_nm": 1.73, "abbe_number": 37, "onset_of_direct_absorption_at_1_per_μm_eV": 6.39, "onset_above_band_gap_eV": 0.04, "onset_of_direct_absorption_at_10_per_μm_eV": 6.64, "direct_absorption_at_589_nm_per_μm": 0, "efficiency_of_an_ideal_solar_cell_0.5_μm_thick_by_direct_absorption_percent": 0.0}, "structure": {"cell": {"a": 7.37}, "sites": [["Cs", "4a", 0.375, 0.375, 0.375], ["Be", "8c", 0.0994, 0.0994, 0.0994], ["H", "8c", 0.759, 0.759, 0.759], ["H", "12d", 0.125, 0.0377, 0.2877]], "relaxed_in": "r²SCAN", "starting_structure": "a guess, made by putting other elements into another crystal's structure, and relaxing or resizing it with learned potentials"}, "ground_state": {"method": "r²SCAN", "program": "dft", "energy_above_hull_meV_per_atom": 0, "magnetic_order": "none"}, "notes_on_the_results": {"notes": ["Every transition is moved up by 0.68 eV, which makes the least direct gap 6.38 eV, as in HSE06. The band gap in HSE06 is 6.35 eV, and without phonons nothing is absorbed between the two.", "The transition across r²SCAN's least direct gap, at a point near k = (0.31, 0, 0), is weak: its Kane energy 2|p|²/m is 0.12 eV, as a mean over polarisations. The first transition at that point whose mean Kane energy is 1 eV or more lies 0.34 eV higher.", "Up to 13 eV, the mean ε₂, smoothed by 0.1 eV, has peaks of 2.1 at 6.8 eV, 6.9 at 7.8 eV and 5.7 at 8.6 eV."]}, "run_times": {"this_property": ["HSE06 single point with band energies (32 atoms, 3×3×3 k-mesh, bands at 5 k-points): 11 s on 16 vCPUs (AMD EPYC).", "r²SCAN single point with independent-particle optics (32 atoms, 54 k-points, 131 bands, k·p interpolation between the k-points): 70 s on 4 vCPUs (Intel Xeon).", "r²SCAN single point with independent-particle optics (32 atoms, 54 k-points, 1 k-point for the optics, 63 empty bands): 15 s on 4 vCPUs (Intel Xeon).", "Together these used 8.6 vCPU-minutes."]}}